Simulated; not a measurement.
{"formula": "SnNbS2", "space_group": "P6_3/mmc", "property": "vacancy", "of": {"defect": "S vacancy", "charge": 0}, "method": {"name": "r²SCAN supercell, relaxed in a fixed cell", "program": "dft", "known_error": "In 25 pure metals the vacancy's energy was 0.3 eV from the measured one on average and up to 1.1 eV off; no alloy or metallic compound was checked, and of magnetic compounds only two oxides, whose O vacancies were 0.3 and 0.9 eV too high."}, "notes": ["It is in a supercell of 72 atoms that repeats every 10.0 Å.", "In the compound the chemical potential of S is at most its element's, and wherever it is lower, the vacancy costs less by as much.", "The values leave out spin–orbit coupling."], "caution": "Some of these results are doubtful; see the notes after them.", "values": {"formation_energy_with_its_atom_put_in_its_element_eV": 3.52, "the_same_with_no_atom_moved_eV": 3.9, "element_as": "orthorhombic S₈ (space group Fddd)", "change_of_net_moment_muB": 0.0}, "structure": {"cell": {"a": 3.345, "c": 17.426}, "sites": [["Sn", "2a", 0, 0, 0], ["Nb", "2c", "1/3", "2/3", 0.25], ["S", "4e", 0, 0, 0.161]], "relaxed_in": "r²SCAN", "starting_structure": "a measured one from the Crystallography Open Database"}, "ground_state": {"method": "r²SCAN", "program": "dft", "energy_above_hull_meV_per_atom": 0, "magnetic_order": "none"}, "notes_on_the_results": {"notes": ["The energy with no atom moved is rough, since it adds the gain by relaxing as found on the relaxation's coarser k-points.", "Relaxing moves the nearest atoms: 3 Nb by 0.03 Å inwards; 1 Sn by 1.75 Å inwards. The distances that shorten by 0.4 Å or more, to under 3.6 Å, are 3 Nb–Sn from 4.77 to 3.23 Å and 6 S–Sn from 4.37 to 3.48 Å.", "The final run's finer k-points raised the vacancy's energy by 0.28 eV, which is included. A learned potential (PET-OMat) gave DFT its first guess. It also pushed the atoms around this vacancy to look for other minima, and the lowest that it reached in that way led DFT to the form that counts. Such a search can miss a still lower one. Also relaxed: the same site from its first guess, 0.24 eV higher (its largest move is S's 0.06 Å). That comparison is only on the relaxation's coarser k-points."]}, "run_times": {"this_property": ["The learned potential PET-OMat, relaxations of a supercell with a vacancy (71 atoms, 1 defect position): 28 s on 16 vCPUs (Intel Xeon).", "r²SCAN relaxation in a fixed cell, 3 runs (18 k-points): from 53 s (72 atoms, 4 steps) to 73 s (71 atoms, 5 steps) on 16 vCPUs (AMD EPYC), summing to 3.0 min.", "r²SCAN single point, 6 runs (71 atoms): from 37 s (18 k-points) to 3.2 min (144 k-points) on 16 vCPUs (AMD EPYC), summing to 11 min.", "r²SCAN single point, 2 runs (8 atoms): 8 s (162 k-points) and 17 s (1,296 k-points) on 4 vCPUs (AMD EPYC).", "Together these used 3.9 vCPU-hours.", "Its runs, timed or not, include those on the perfect crystal, but not any shared ones behind its element's energy."]}}